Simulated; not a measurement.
{"formula": "Au3Cd", "space_group": "I4/mmm", "property": "Bader charges", "method": {"name": "r²SCAN, with Bader's analysis of the density", "program": "our DFT code", "known_error": "In our tests on over 100 crystals, our DFT code's and VASP's mean charges of an element differed by 0.01 e in the median, and by about 0.3 e at most, in perchlorates, where our DFT code's match a calculation with all the electrons."}, "notes": ["A Bader charge is not an oxidation state: in a salt it's usually smaller, and in an alloy it also counts how the atoms share the space.", "Our own script averages the atoms' charges, and gives any maximum of the density on a bond between two like atoms of a non-metal or metalloid to those atoms.", "Electrons between the atoms, as in an electride, count as an atom's unless the density has a maximum there.", "The values leave out spin–orbit coupling."], "values": {"mean_charges_e": {"Au": -0.23, "Cd": 0.69}, "mean_basin_volumes_Å3": {"Au": 19.1, "Cd": 14.9}}, "structure": {"cell": {"a": 4.16, "c": 16.678}, "sites": [["Au", "4c", 0, 0.5, 0], ["Au", "4d", 0, 0.5, 0.25], ["Au", "4e", 0, 0, 0.1226], ["Cd", "4e", 0, 0, 0.373]], "relaxed_in": "r²SCAN", "starting_structure": "a calculated one from the Open Quantum Materials Database"}, "ground_state": {"method": "r²SCAN", "program": "our DFT code", "energy_above_hull_meV_per_atom": 0, "magnetic_order": "none"}, "run_times": {"this_property": ["Our DFT code, r²SCAN single point with Bader charges (8 atoms, 576 k-points): 15 s on 4 vCPUs (AMD EPYC)."]}}